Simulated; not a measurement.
{"property": "local vibrational modes of a defect", "host": "bulk 2H-WSe₂", "formula": "WSe2", "defect": "P on a site of Se", "symbol": "P_Se", "charge": "-1", "space_group_of_the_host": "P6_3/mmc", "series": ["Local modes of an atom on a site of Se in bulk 2H-WSe₂", "Local modes of P_Se in bulk 2H-WSe₂, by charge", "Local modes of P_Se(-1) across hosts"], "method": "Every value is calculated by DFT, and not measured, in the plane-wave PAW program VASP 6.6.1, and is in the meta-GGA r²SCAN unless it's under another method's name. The cell has 72 sites, on the measured lattice (Schutte et al., Journal of Solid State Chemistry, 1987, doi:10.1016/0022-4596(87)90057-0), with one mean-value k-point, a cutoff of 500 eV and the PAW files P_GW, Se_GW and W_sv_GW. Its charge has a uniform background, and its forces no correction for that. Each run began with a rough one in PBEsol, from neutral atoms, whose mismatch in charge can set off a BRMIX warning there. The form and spin that it starts from were the lowest at this charge in HSE06, in a search of many sites, shapes and spins in our DFT code, on an earlier build, in which this charge is stable for some Fermi levels. That leaves out states whose carrier spreads into the host's bands. Such a search misses a lower form in about 4% of cases. r²SCAN relaxed that start, and moved the light atom (P#1) by ±0.02 Å along three axes. The other force constants began as the perfect supercell's in r²SCAN, with guessed springs for new bonds. Those that a local mode needs were then calculated, by further moves along it, until at least 95% of it lay along calculated moves. That analysis is by our own code. To compare methods, the screened hybrid HSE06 and the GGAs PBEsol and RPBE were each set to relax the defect in that cell, and to move it there along the highest of those modes, up to three (only the highest of a degenerate set), allowing for a small change in their shape. All keep that one lattice. Each method's own would change its values. There is no dispersion term, spin–orbit coupling, temperature or zero-point expansion of the lattice.", "lab_check": "For modes of heavier atoms, r²SCAN passed a check against 45 measured lines in semiconductors, with none in an oxide. It found no mode for one. Its harmonic values of the rest were 2.0% off on average and 9% at worst, and its changes between defects in one host were 8% off, with the right sign in 269 of the 270 that were over 3%. HSE06 was about 2% off, and PBEsol and RPBE 3 to 4% too low. Over both H and heavier atoms, 45 isotope shifts were 4.6% off. Most of the measured lines were read in abstracts, reviews and tables, and no mode in a gap of the host's bands was among them.", "known_error": "In 95 defects in oxides, nitrides and other crystals with wide gaps, a cell of about twice this size changed local modes by 0.5% on average and 2.6% at most, but for one that relaxed otherwise. A 2×2×2 k-mesh changed those of about 120 defects by 0.2% on average and 3% at most. Harder PAW files at 950 eV changed 115 defects' modes by 0.5% on average and 7% at most. Moving every atom changed three defects' by at most 0.2%. A mode near a band's edge can count as local in one cell and not in another, and one can be missed if it's weakly localised, above all in a gap, or if it lies mostly on a displaced neighbour. Under 1,000 cm⁻¹ HSE06's values, which come from its forces, are now and then rough. ", "definitions": "A local mode here lies outside the perfect crystal's phonon bands (over 1% above their top, or in a gap and 2.5% clear of them), and has at least 30% of its kinetic energy on the light atoms and their neighbours. The defect's other atoms may have modes of their own, which are given apart, and only where they were calculated and lie over 2% above the bands. The point group is that of the atoms within about 3 Å of the defect, to 0.05 Å. Modes that it makes degenerate are given as one, at their mean, since the cell's shape and its k-points can split them, and can lower the point group too. Wavenumbers are harmonic unless they're called anharmonic, and are for each element's commonest isotope. Whether a mode shows in infrared absorption or Raman scattering isn't calculated. A light atom's force constants and own wavenumbers are with every other atom held, along its three principal axes, and aren't lines of a spectrum. Its quartiles are those of the wavenumbers among which its kinetic energy along that axis is shared once all atoms move. Inside the host's bands these are rough, since they rest mostly on the perfect crystal's force constants, and are no sharp lines. A small v is a vacancy.", "structure_in_r²SCAN": {"shape": "One P lies on a 3-fold site of Se, with 3 W at 2.43 Å.", "point_group": "C3v", "atoms_Å": {"P#1": "0.000 0.000 0.000", "W#2": "0.004 -1.854 -1.576", "W#3": "-1.604 0.929 -1.577", "W#4": "1.609 0.926 -1.575"}, "largest_force_left_eV/Å": 0.009}, "electrons_in_r²SCAN": {"net_spin_μB": 0, "least_gap_within_one_spin_at_the_k_point_eV": 1.54, "energies_of_other_net_spins_above_it_unrelaxed_eV": {"2 μB": 1.55}}, "top_of_the_host's_phonon_bands_in_r²SCAN": "313 cm⁻¹, from the force constants of a perfect cell of 120 sites. Those lack the long-range field of the longest longitudinal optical waves, which may lie higher, or in a gap. Without that field a gap among the optical bands can also close, and a mode in it then isn't listed.", "local_modes": [{"r²SCAN_wavenumber_cm⁻¹": 386, "degeneracy": 1, "lies": "23% above the host's phonon bands", "shares_of_its_kinetic_energy": {"P#1": 0.88, "W#3": 0.04, "W#2": 0.04, "W#4": 0.03}, "moves_for_a_longest_of_1": {"P#1": "0.01 0.00 1.00", "W#2": "0.00 -0.05 -0.07", "W#3": "-0.04 0.02 -0.07", "W#4": "0.04 0.02 -0.07"}, "changes_of_bonds_with_those_moves": {"P#1–W#2": 0.73, "P#1–W#3": 0.73, "P#1–W#4": 0.72}, "direction_of_P#1's_move": "0° from the c axis", "by_method_cm⁻¹": {"r²SCAN": 386, "HSE06": 393, "PBEsol": 373, "RPBE": 375}, "methods'_range_as_%_of_their_mean": 5.1}, {"r²SCAN_wavenumber_cm⁻¹": 342, "degeneracy": 2, "split_in_this_cell_into_cm⁻¹": [344, 340], "lies": "9% above the host's phonon bands", "shares_of_its_kinetic_energy": {"P#1": 0.88, "W#4": 0.04, "W#2": 0.03, "W#3": 0.03}, "by_method_cm⁻¹": {"r²SCAN": 344, "HSE06": 345, "PBEsol": 333, "RPBE": 330}, "methods'_range_as_%_of_their_mean": 4.5}], "light_atoms_in_r²SCAN": [{"atom": "P#1", "neighbours_Å": {"W#2": 2.433, "W#3": 2.434, "W#4": 2.434}, "principal_axes": [{"axis": "0.00 0.00 1.00", "force_constant_eV/Å²": 15.4, "own_wavenumber_cm⁻¹": 367, "quartiles_cm⁻¹": [390, 390, 390]}, {"axis": "-0.69 0.73 0.00", "force_constant_eV/Å²": 12.3, "own_wavenumber_cm⁻¹": 328, "quartiles_cm⁻¹": [340, 340, 340]}, {"axis": "0.73 0.69 0.00", "force_constant_eV/Å²": 12.0, "own_wavenumber_cm⁻¹": 324, "quartiles_cm⁻¹": [340, 340, 340]}]}], "bonds_by_method_Å": {"mean from P#1 to W#2, W#3 and W#4": {"r²SCAN": 2.434, "HSE06": 2.433, "PBEsol": 2.442, "RPBE": 2.451}}, "host_crystal": {"primitive_cell_Å": ["3.2820 0.0000 0.0000", "-1.6410 2.8423 0.0000", "0.0000 0.0000 12.9600"], "supercell_matrices": {"72 sites": [[-2, 2, 0], [-4, -2, 0], [1, 0, 1]]}}, "run_times": ["r²SCAN relaxation, force constants and local modes, in VASP, in the small cell (72 atoms): 3,107 s on 16 vCPUs (Intel Xeon).", "HSE06 relaxation and displacements, in VASP, in the small cell (72 atoms): 3,796 s on 32 vCPUs (Intel Xeon).", "PBEsol relaxation and displacements, in VASP, in the small cell (72 atoms): 711 s on 16 vCPUs (Intel Xeon).", "RPBE relaxation and displacements, in VASP, in the small cell (72 atoms): 639 s on 16 vCPUs (Intel Xeon).", "r²SCAN single point at another spin, in VASP, in the small cell (72 atoms): 186 s on 32 vCPUs (AMD EPYC)."]}